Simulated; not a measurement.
{"formula": "Mo3Te2Se7Br10", "space_group": "P-1", "property": "refractive index and optical absorption", "method": {"name": "r²SCAN+rVV10 by independent particles, moved to HSE06's gap, without excitons, local fields, phonons or spin–orbit coupling", "program": "dft", "known_error": "In our tests on 54 crystals with direct gaps over 1.2 eV, it missed the refractive index measured below the gap by 3% on average, while Abbe numbers were about a quarter too high, and absorption near the edge was often only half the measured."}, "notes": ["Local fields would lower the index and the absorption most for light polarised perpendicular to its chains. If p, d or f levels of Te form a band edge, spin–orbit coupling mixes them, which can brighten a weak or forbidden transition, though not one that parity forbids, and can shrink the spread between polarisations.", "The onsets share the error of HSE06's gap. We have no test on such crystals, and in our tests on other compounds of early transition metals HSE06 was usually wider than the measured gap, mostly an edge of absorption, by 0.4 to 1.0 eV.", "Coordinates of k are in the reciprocal axes of the conventional cell.", "The remaining notes are on the crystal's structure and ground state.", "The gap in r²SCAN+rVV10 is typically 20 to 30% too narrow, by our tests."], "caution": "Some of these results are doubtful; see the notes after them.", "structure": {"cell": {"a": 10.229, "b": 11.048, "c": 12.512, "alpha": 86.24, "beta": 85.34, "gamma": 75.78}, "sites": [["Mo", "2i", 0.1058, 0.0069, 0.1336], ["Mo", "2i", 0.1061, 0.0087, 0.352], ["Mo", "2i", 0.2974, 0.0947, 0.2231], ["Te", "2i", 0.3444, 0.3354, 0.2142], ["Te", "2i", 0.3675, 0.453, 0.633], ["Se", "2i", 0.0556, 0.2014, 0.2341], ["Se", "2i", 0.0908, 0.0462, 0.7408], ["Se", "2i", 0.118, 0.8116, 0.2551], ["Se", "2i", 0.2756, 0.1118, 0.0164], ["Se", "2i", 0.2752, 0.1176, 0.4329], ["Se", "2i", 0.3591, 0.9161, 0.096], ["Se", "2i", 0.3598, 0.9213, 0.3653], ["Br", "2i", 0.0859, 0.8514, 0.9818], ["Br", "2i", 0.0878, 0.8542, 0.5252], ["Br", "2i", 0.1133, 0.4935, 0.2071], ["Br", "2i", 0.1699, 0.5152, 0.5098], ["Br", "2i", 0.2599, 0.5889, 0.7908], ["Br", "2i", 0.2774, 0.2626, 0.7062], ["Br", "2i", 0.4072, 0.3766, 0.0201], ["Br", "2i", 0.4073, 0.6586, 0.2368], ["Br", "2i", 0.4438, 0.8919, 0.7886], ["Br", "2i", 0.4685, 0.6723, 0.5489]], "relaxed_in": "r²SCAN+rVV10", "starting_structure": "a measured one from the Crystallography Open Database"}, "values": {"refractive_index_at_long_wavelengths": 2.52, "electronic_permittivity": 6.33, "refractive_index_at_589_nm": 2.77, "refractive_index_at_589_nm_by_polarisation": {"at 29° from c": 2.7, "at 47° from a": 2.78, "at 46° from a": 2.84}, "birefringence_at_long_wavelengths": 0.088, "birefringence_at_589_nm": 0.141, "abbe_number": null, "onset_of_direct_absorption_at_1_per_μm_eV": 2.48, "onset_above_band_gap_eV": 0.09, "onset_of_direct_absorption_at_10_per_μm_eV": 3.08, "direct_absorption_at_589_nm_per_μm": 0, "efficiency_of_an_ideal_solar_cell_0.5_μm_thick_by_direct_absorption_percent": 12.3}, "ground_state": {"method": "r²SCAN+rVV10", "program": "dft", "energy_above_hull_meV_per_atom": 1, "magnetic_order": "none"}, "notes_on_the_results": {"notes": ["Every transition is moved up by 0.66 eV, which makes the least direct gap 2.45 eV, as in HSE06. The band gap in HSE06 is 2.39 eV, and without phonons nothing is absorbed between the two.", "The transition across r²SCAN+rVV10's least direct gap, at a point near k = (0.08, −0.42, 0.44), is weak: its Kane energy 2|p|²/m is 0.06 eV, as a mean over polarisations. The first transition at that point whose mean Kane energy is 1 eV or more lies 0.93 eV higher.", "Some polarisation reaches 1 per μm at 2.45 eV, and at 2.74 eV all of them do, a spread of 0.28 eV. The first polarisation lies at 53° from c and the last at 52° from a, 80° apart.", "Up to 9 eV, the mean ε₂, smoothed by 0.1 eV, has a peak of 10 at 4.8 eV.", "The mean index rises by 0.3217 from 656 to 486 nm, for an Abbe number of 5.5, which doesn't count, since the crystal absorbs at or near those wavelengths.", "Sunlight (AM1.5G) offers 7.6 mA/cm² above the band gap of 2.39 eV, of which a film 500 nm thick on a mirror, with no reflection at its front, absorbs 6.4 by direct transitions. With only the radiative loss of a perfect absorber with that gap, a film's efficiency would be 12.3%.", "Spin–orbit coupling, which is left out, narrows the least direct gap by 0.06 eV, and may move the onsets by as much."]}, "run_times": {"this_property": ["HSE06 single point with band energies (44 atoms, 4 k-points, bands at 8 k-points): 2.7 min on 32 vCPUs (Intel Xeon).", "r²SCAN+rVV10 single point with independent-particle optics (44 atoms, 18 k-points, 522 bands, k·p interpolation between the k-points): 3.5 min on 16 vCPUs (Intel Xeon).", "r²SCAN+rVV10 single point with independent-particle optics (44 atoms, 18 k-points, 1 k-point for the optics, 113 empty bands): 3.5 min on 16 vCPUs (Intel Xeon).", "Together these used 3.3 vCPU-hours."]}}